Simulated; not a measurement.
{"formula": "TiO2", "space_group": "P4_2/mnm", "property": "point defect", "of": {"defect": "Si on Ti's site"}, "method": {"name": "HSE06 supercell at one k-point, with the atoms relaxed from where r²SCAN left them after a search in PBEsol, and corrected for its size, with r²SCAN's changes of energy in a larger supercell of 192 atoms", "program": "VASP 6.6.1, with our DFT code for the band gap and the permittivities, and pydefect 0.10.1 for the correction", "known_error": "This sort of defect wasn't checked systematically, but donors' levels deeper than 0.1 eV were 0.3 eV from measured ones on average, and anion vacancies' 0.5 eV; it binds localised holes less deeply than our study in r²SCAN, by up to 2 eV in the widest gaps; those tests had no larger supercell and no relaxation in the hybrid."}, "notes": ["Charges from +2 to −2 were calculated, in a supercell of 78 atoms whose images lie 9.7 Å apart. There, at one mean-value k-point, away from Γ, VASP relaxed 20 defect structures with PBEsol, and then, with r²SCAN, the best at each charge that the defect held. A relaxation stops, often at its first step in the second functional, once it is predicted to gain under 4 meV more in the first or 8 meV in the second, and that gain is counted. One that runs out of steps may have up to 50 meV left. The size correction (after Kumagai and Oba) uses a static permittivity of over 200.", "An electron that might trap itself beside it wasn't sought. This Si has no valence electron left to give once the defect's charge is 0, so at +2 the further holes are on the host's atoms, some of which may have formed a new bond. Only the nearest neighbours are listed, so longer bonds may be left out.", "In such a compound of Ti, HSE06's gap may be too wide as well as too narrow, and the levels' depths err with it.", "The remaining notes are on the crystal's structure and ground state.", "A real form can lie above another if it is made at high pressure or temperature. DFT can also misrank two forms, as r²SCAN puts rutile above anatase, and hcp Co above bcc.", "The gap in r²SCAN is typically 20 to 30% too narrow, by our tests."], "caution": "Some of these results are doubtful; see the notes after them.", "values": {"host_band_gap_eV": 3.4, "stable_charges": [2, 0], "transition_levels": [{"charges": "+2/0", "above_valence_band_eV": 0.6, "below_conduction_band_eV": 2.81}]}, "structure": {"cell": {"a": 4.597, "c": 2.954}, "sites": [["Ti", "2a", 0, 0, 0], ["O", "4f", 0.3046, 0.3046, 0]], "relaxed_in": "r²SCAN", "starting_structure": "a measured one from the Crystallography Open Database"}, "ground_state": {"method": "r²SCAN", "program": "our DFT code", "energy_above_hull_meV_per_atom": 14, "magnetic_order": "none"}, "notes_on_the_results": {"notes": ["VASP then relaxed the perfect cell and four of the defect's structures in HSE06, on the same lattice. The perfect cell's atoms moved by up to 0.01 Å, which gained 0.03 eV, and the defect's structures were given the same moves beforehand. The valence-band top is the perfect cell's highest level, moved by r²SCAN's step from its k-point to the true top. The gap of 3.40 eV is HSE06's by our DFT code on r²SCAN's structure, plus the 0.02 eV by which relaxing widened it at the cell's k-point.", "With r²SCAN, VASP also relaxed the states that are stable or nearly so in a larger supercell, of 192 atoms whose images lie 13.0 Å apart, and corrected them likewise. That changed their energies by +0.14 eV at +2, +0.01 eV at +1 and +0.01 eV at 0. HSE06 wasn't run in that cell, and its energies at those charges are given the same changes.", "As the Fermi level rises through the gap, the defect's charge goes from +2 to 0. (+2/0) lies 0.60 eV above the valence-band top and 2.81 eV below the conduction-band bottom. It takes more than one electron at once (negative U), and there the charge +1 lies 0.11 eV higher. No negative state was found to be stable in the gap.", "Counting from the valence-band top, the study from r²SCAN's energies, in HSE06's gap of 3.38 eV on r²SCAN's structure, has (+2/+1) unsettled at 0.25 eV; (+1/0) at 0.28 eV. That study's energy at a charge of +1 isn't plain r²SCAN's, whose self-interaction tends to spread a carrier. The trapped hole's energy is taken from its orbital, as calculated in the same structure without that carrier.", "At a charge of 0, it has 6 O at 1.80 to 1.88 Å, where Ti had 6 O at 1.94 to 1.99 Å. At a charge of +2, it has 6 O at 1.70 to 1.85 Å, where Ti had 6 O at 1.94 to 1.99 Å, and lies 0.3 Å off the site, and one O atom has moved 0.8 Å off its site.", "The defect's own relaxation in HSE06 gained 0.08 eV at +2, 0.09 eV at +1 and 0.02 eV at 0.", "The following capture's numbers are only for information, and aren't settled, since one of its two states isn't counted as stable. At a charge of +2 the defect can capture an electron from the conduction-band bottom, which frees 2.70 eV. Its luminescence isn't settled, since with the atoms held the charge of +1 didn't stay on the defect, so these numbers are only for information. The atoms then move, by 5.2 amu^½ Å in mass-weighted distance, and give 2.73 eV to phonons, which is more than that, so it gives off no light. Of that relaxation, 0.10 eV is the correction for the cell's size, mostly for the ions' polarisation beyond it. The motion and its forces are only those within the cell. By the forces that set off that motion, the phonons' mean energy is 8 meV, and so the Huang–Rhys factor is 344. The two states' parabolas cross 0.00 eV up, which is the classical barrier to capture without light. Any error in HSE06's gap passes into these energies. This capture is at the level (+2/+1), 0.71 eV above the valence-band top and 2.70 eV below the conduction-band bottom. That isn't among the levels above, since the state at a charge of +1 misses being stable by 0.11 eV where it comes nearest. In that state, with one unpaired electron and 72% of the atoms' spin on one O, it has 6 O at 1.78 to 1.90 Å, where Ti had 6 O at 1.94 to 1.99 Å.", "The remaining notes are on the crystal's structure and ground state.", "The crystal lies 14 meV per atom above another structure of this formula, a measured one (COD 7206075) in space group I4_1/amd."]}, "run_times": {"this_property": ["Our DFT code, r²SCAN single point (6 atoms, 144 k-points): 5 s on 4 vCPUs (AMD EPYC).", "Our DFT code, HSE06 single point with band energies (6 atoms, 200 k-points, bands at 3 k-points): 17 s on 16 vCPUs (AMD EPYC).", "Our DFT code, r²SCAN single point with band energies (6 atoms, 490 k-points, bands at 4 k-points): 9 s on 4 vCPUs (Intel Xeon).", "Our DFT code, r²SCAN DFPT Γ-point phonons, permittivity and Born charges with their ground state (6 atoms, 216 k-points, 216-point k-mesh for the density and further k-points of its own for the field's response): 23 s on 4 vCPUs (AMD EPYC).", "Our DFT code, r²SCAN DFPT Γ-point phonons with their ground state (6 atoms, 882 k-points): 14 s on 16 vCPUs (AMD EPYC).", "pydefect, finite-size charge corrections, 34 runs: 2 to 4 s each on 4 vCPUs, summing to 77 s.", "Its runs, timed or not, include those on the perfect crystal, and the semilocal search for the defect's structures."]}}